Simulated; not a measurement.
{"formula": "CuCoOS", "space_group": "P2_1/m", "property": "Bader charges", "method": {"name": "r²SCAN, with Bader's analysis of the density", "program": "our DFT code", "known_error": "In our tests on over 100 crystals, our DFT code's and VASP's mean charges of an element differed by 0.01 e in the median, and by about 0.3 e at most, in perchlorates, where our DFT code's match a calculation with all the electrons."}, "notes": ["A Bader charge is not an oxidation state: in a salt it's usually smaller, and in an alloy it also counts how the atoms share the space.", "Our own script averages the atoms' charges, and gives any maximum of the density on a bond between two like atoms of a non-metal or metalloid to those atoms.", "Electrons between the atoms, as in an electride, count as an atom's unless the density has a maximum there.", "The remaining notes are on the crystal's structure and ground state.", "Without a U, r²SCAN can turn an insulating sulfide or selenide with moments into a metal, as r²SCAN did GaV₄S₈ in our tests, though most such metals had no gap in HSE06 either.", "r²SCAN can give a metal moments that are too large, or that the real one lacks, and can choose the wrong order."], "structure": {"cell": {"a": 3.708, "b": 3.568, "c": 8.789, "beta": 90.17}, "sites": [["Cu", "2e", 0.245, 0.25, 0.4366], ["Co", "2e", 0.1246, 0.25, 0.9027], ["O", "2e", 0.7469, 0.25, 0.4822], ["S", "2e", 0.2835, 0.25, 0.1522]], "relaxed_in": "r²SCAN", "starting_structure": "a calculated one from the Open Quantum Materials Database"}, "values": {"mean_charges_e": {"Cu": 1.15, "Co": 0.86, "O": -1.08, "S": -0.93}, "mean_basin_volumes_Å3": {"Cu": 10.2, "Co": 13.0, "O": 12.1, "S": 22.9}}, "ground_state": {"method": "r²SCAN", "program": "our DFT code", "energy_above_hull_meV_per_atom": 468, "magnetic_order": "antiferromagnetic"}, "notes_on_the_results": {"notes": ["The remaining notes are on the crystal's structure and ground state.", "The crystal's relaxation began in space group P4/nmm with 8 atoms in the primitive cell, and didn't keep that symmetry."]}, "run_times": {"this_property": ["Our DFT code, r²SCAN single point with Bader charges (16 atoms, 400 k-points, spin-polarised): 2.0 min on 16 vCPUs (AMD EPYC)."]}}